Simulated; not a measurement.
{"fragment": "CH3C(CH3)CH3", "formula": "C4H9", "face": "β-Mo₂N(001)", "about": "Part of a network of reactions for the thermal atomic layer deposition of Mo2N on itself. The slab was cut from the crystal at rev-vdW-DF2's lattice (a = 4.244, c = 7.987 Å), and is 10.3 Å thick, with its lowest 67% of atoms held and Mo and N outermost. In rev-vdW-DF2 it had the lowest surface energy of 12 endings with the film's own formula, of 8 low-index faces that aren't polar, each in its smallest cell. In rev-vdW-DF2's tests of this slab with Cl, CO and an adatom, a finer k-mesh than the energies' moved an energy of adsorption by up to 0.03 eV (1.3%), a wider cell (where the site was the same) by 0.01 eV (0.4%), and more held layers by 0.01 eV (0.6%), where the percentages are of those energies' mean size. In rev-vdW-DF2 3.5% of the bulk crystal's phonon modes are imaginary, down to 125i cm⁻¹, so it may distort, though this slab didn't. By that functional's static energies this ending would take up more N wherever the film is stable, so a lone fragment here binds to a face that would probably be partly covered. Vibrations are taken on a rigid slab, so by the reduced mass the stretch of a bond to one of its N, other than H's, can be a quarter or more too low. The film is taken to be this form of the crystal, though it may grow in another, or be amorphous.", "method": "Plane-wave PAW DFT. rev-vdW-DF2 made the structures and vibrations, from starts that learned potentials proposed, and r²SCAN+rVV10, optB88-vdW and RPBE are single points on those structures. optB88-vdW is close kin to rev-vdW-DF2, so their agreement shows little, and RPBE has no dispersion, so it binds large fragments too weakly. A star marks what is adsorbed. Each fragment is alone in its cell on a clean face, where a film that grows is crowded and rough. Energies are electronic, with no zero-point energy unless they say so. The slab is Mo72N36, with its lowest 72 atoms held, in a cell of 1.08 nm² by 27.5 Å, with a dipole correction. Its k-mesh is 2×2 shifted for structures and 3×3 shifted for energies, which are extrapolated from a Gaussian smearing of 0.2 eV. Each energy had a search for lower electronic states. rev-vdW-DF2's also tested for a magnet, and the other methods have spin only where it found one. Free molecules and solids were relaxed in rev-vdW-DF2 too, in cells and meshes of their own, and each method has one cutoff for them and the slab. Atoms count as bonded within 1.22 times the sum of their covalent radii plus 0.1 Å, and hollows of different stacking aren't told apart. Wavenumbers are with the slab held still, so by the reduced mass the stretch of a bond to one of its atoms is too low, by up to about half where that atom is much the lighter.", "search": "The learned potential PET-MAD relaxed 112 starts, which were made by docking it at random sites. It then tried 64 changes to the lowest. Another learned potential relaxed 144 more starts. DFT relaxed 5 of the proposed structures.", "known_errors": ["Against 9 binding energies of H, O and small molecules on Ru, Rh and Ir, derived from measurements, the mean absolute error was 0.33 eV (29% of the mean size) in rev-vdW-DF2, 0.49 (43%) in r²SCAN+rVV10, 0.33 (29%) in optB88-vdW and 0.29 (25%) in RPBE. In rev-vdW-DF2, all of them were too strong. RPBE's error is mostly that of NH₃ and two alkanes, which it binds too weakly or not at all. In rev-vdW-DF2, 7 differences between them of over 0.2 eV (0.61 on average) were 25% off, and 100% had the right sign. So rev-vdW-DF2 missed our pass mark (0.2 eV and 25%, with differences under 50% off and 85% right in sign). Trends between faces are barely tested. No measured case had a halogen, a precursor or a large ligand, or was on Mo or a compound.", "A random 75 early fragments were searched again, about three times as hard and from another seed. In rev-vdW-DF2 that found a state over 0.1 eV lower (3% of a mean formation energy) in 6 of them, by at most 0.8 eV. The larger ones among them had had about 50 to 65 starts on PET-MAD, where later ones have 112."], "first_starts_that_became_something_else_on_PET-MAD": {"CH3C(CH2)CH3* + H*": 4}, "formation_energy_eV": {"reaction": "4 CH4(g) → CH3C(CH3)CH3* + 3.5 H2(g)", "rev-vdW-DF2": 1.77, "r²SCAN+rVV10": 1.87, "optB88-vdW": 1.7, "RPBE": 3.39, "range": "1.69 eV, 77% of their mean size (0.17 eV without RPBE)", "signs": "agree"}, "in_rev-vdW-DF2": {"bonded": "C to 1 Mo", "bonds_to_the_slab_Å": {"C5–Mo(s)": [2.26]}, "own_bonds_Å": {"C1–C5": 1.53, "C5–C6": 1.53, "C5–C10": 1.53}, "bader_charge_e": -0.45, "bader_charges_e": {"C1": -0.03, "C5": -0.21, "C6": 0.01, "C10": 0.02}, "work_function_eV": {"clean": 4.15, "with_it": 3.95}, "d_band_centre_of_the_bonded_atoms_when_clean_eV": -0.35, "largest_move_of_a_slab_atom_Å": 0.13, "wavenumbers_cm-1": "64 92 111 191 232 250 288 310 348 375 382 481 785 896 901 913 944 975 1093 1144 1160 1298 1319 1348 1378 1388 1420 1425 1438 1473 2669 2690 2848 2859 2870 2903 2931 2976 3003", "poses_and_their_eV_above_it_on_the_structures_mesh": [["C to 1 Mo", 0.0], ["C to 1 Mo", 0.02], ["C to 1 Mo (×2); H to 1 Mo", 0.16]], "structure_Å": "C1 0.00 0.00 2.27; H2 0.95 -0.45 1.93; H3 -0.87 -0.56 1.82; H4 -0.09 -0.26 3.34; C5 -0.04 1.51 2.02; C6 -1.19 2.12 2.83; H7 -1.05 1.93 3.92; H8 -2.16 1.69 2.54; H9 -1.25 3.21 2.69; C10 1.29 2.09 2.52; H11 1.50 1.77 3.57; H12 2.17 1.71 1.94; H13 1.31 3.18 2.49; Mo(s) -0.37 1.97 -0.17"}, "run_times": ["a search for a fragment's poses with the learned potential PET-MAD (121 atoms): 813 s on 16 vCPUs (AMD EPYC).", "relaxations with a learned potential, and not DFT (121 atoms): 16 s on one shared H100.", "rev-vdW-DF2 relaxation of a slab, 6 runs (108 to 121 atoms): 56 to 503 s each on 16 vCPUs (AMD EPYC, Intel Xeon).", "rev-vdW-DF2 single point on a slab, with a search for lower electronic states, 3 runs (108 to 121 atoms): 31 to 1,487 s each on 16 vCPUs (AMD EPYC, Intel Xeon).", "r²SCAN+rVV10 single point on a slab, with a search for lower electronic states, 2 runs (108 to 121 atoms): 227 to 706 s each on 16 vCPUs (AMD EPYC, Intel Xeon).", "optB88-vdW single point on a slab, with a search for lower electronic states, 2 runs (108 to 121 atoms): 95 to 127 s each on 16 vCPUs (AMD EPYC, Intel Xeon).", "RPBE single point on a slab, with a search for lower electronic states, 2 runs (108 to 121 atoms): 81 to 122 s each on 16 vCPUs (AMD EPYC, Intel Xeon).", "rev-vdW-DF2 force constants of an adsorbate by finite differences in the DFT code, 3 runs (121 atoms): 778 to 1,104 s each on 16 vCPUs (AMD EPYC, Intel Xeon)."]}